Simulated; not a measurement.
{"formula": "Au2InGa2", "space_group": "P6_3/mmc", "property": "electric field gradients and quadrupole couplings", "method": {"name": "r²SCAN", "program": "dft", "known_error": "These runs use's own PAW data, which differ from the ground state's."}, "notes": ["The gradients are for atoms at rest. Vzz is the tensor's principal value of largest size. A coupling is the size of eQVzz/h, for the isotope's tabulated quadrupole moment Q (Stone, IAEA, INDC(NDS)-0833, 2021).", "Spin–orbit coupling is left out, which can move the gradients at and beside Au and In. In our tests it moved some heavy elements' by next to nothing, and Bi's in Bi₂Se₃ by over half."], "caution": "Some of these results are doubtful; see the notes after them.", "structure": {"cell": {"a": 4.224, "c": 13.046}, "sites": [["Au", "4f", "1/3", "2/3", 0.138], ["In", "2b", 0, 0, 0.25], ["Ga", "4f", "1/3", "2/3", 0.5626]], "relaxed_in": "r²SCAN", "starting_structure": "a calculated one from the Materials Project"}, "values": {"sites": {"Au": {"Vzz_1e21_V_per_m2": -13.7, "asymmetry": 0.0, "Vzz_axis": "along c (along its bonds to Au and Ga)", "isotope": "197Au", "quadrupole_coupling_size_MHz": 181, "highest_NQR_line_MHz": 90.4}, "In": {"Vzz_1e21_V_per_m2": 7.06, "asymmetry": 0.0, "isotope": "115In", "quadrupole_coupling_size_MHz": 132, "highest_NQR_line_MHz": 22.0}, "Ga": {"Vzz_1e21_V_per_m2": -2.66, "asymmetry": 0.0, "isotope": "69Ga", "quadrupole_coupling_size_MHz": 11.0, "highest_NQR_line_MHz": 5.5}}}, "ground_state": {"method": "r²SCAN", "program": "dft", "energy_above_hull_meV_per_atom": 0, "magnetic_order": "none"}, "notes_on_the_results": {"notes": ["By Löwdin's projections in the DFT code, Au's d orbitals hold 9.55 electrons, and dxy + dx²−y² − (dxz + dyz)/2 − dz² is +0.02, with z along the axis of Vzz. These counts move charge from anions to cations, so they compare only between sites with like neighbours, and to about 0.03 electron. A positive imbalance makes Vzz more positive, but uneven p orbitals, which aren't counted, often outweigh it.", "The gradient at Au is less sure than the known error says. Those of linear gold(I) were 11 to 38% too small, and those of square-planar gold(III) up to 1.9 mm/s off, most of all where the measured one is near zero.", "At In and Ga, a coarser mesh of k-points may change the gradient by up to a quarter, or by 0.04 × 10²¹ V/m² where it is small."]}, "run_times": {"this_property": ["r²SCAN single point with electric field gradients (10 atoms, 2,527 k-points): 42 s on 4 vCPUs (Intel Xeon).", "r²SCAN single point with electric field gradients on a coarser k-mesh as a check (10 atoms, 1,125 k-points): 34 s on 4 vCPUs (Intel Xeon).", "r²SCAN single point (10 atoms, 576 k-points): 25 s on 4 vCPUs (AMD EPYC).", "Together these used 6.7 vCPU-minutes."]}}